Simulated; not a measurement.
{"formula": "Mn2Co2Ni2InAl", "space_group": "P-4m2", "property": "orbital make-up of the electronic states", "method": {"name": "r²SCAN, with Löwdin's projections of the states", "program": "our DFT code", "known_error": "In our tests on 61 crystals, our DFT code and VASP agreed within 0.05 eV on a centre and 1 point on a share nine times in ten, but another choice of orbitals often changes a share by 10 to 60% of itself, and typically moves a centre by 0.1 eV, or by 0.3 for an early metal's d and 0.7 for a metal's p."}, "notes": ["Our DFT code projects the states on free atoms' orbitals, made orthogonal by Löwdin's method, and our own script averages over energy, so counts and shares are approximate.", "A shell's centre is the mean energy of the middle 80% of its filled states, over all its element's atoms, and its marks are the means around their 10% and 90% points. Its count includes its share of the bonds, so a formally empty shell has one too.", "Energies are from the Fermi level, and states are counted down to −12 eV, or −17 for In 5s, In 5p and Al 3p. A shell may have gaps between its marks, so its centre is a mean and needn't be a level. Weight in a distant band can pull a mark far out, and the centre too.", "Densities of states are of both spins, and are converged to about 5%, except beside narrow peaks and in dips. Those at the Fermi level are averaged over about 0.1 eV, so beside a steep edge they take in its tail.", "The rest of the states lies in shells that aren't named, such as most elements' outer s, or in no orbital, as between the atoms. Most metals' empty p shells aren't projected on, so their neighbours' counts and shares take in part of that weight.", "These states are calculated without spin–orbit coupling, which would split In 5p.", "The remaining notes are on the crystal's structure and ground state.", "r²SCAN puts the magnetic metals Cr, Fe and Co too low in energy beside many of their compounds, so one that has been made can seem unstable, most of all where that element is among its competing phases.", "r²SCAN can give a metal moments that are too large, or that the real one lacks, and can choose the wrong order."], "values": {"filled_shells": {"Mn 3d": {"electrons_per_atom": 5.7, "centre_eV": -2.47, "lower_mark_eV": -4.3, "upper_mark_eV": -0.9}, "Co 3d": {"electrons_per_atom": 7.9, "centre_eV": -1.88, "lower_mark_eV": -3.8, "upper_mark_eV": -0.7}, "Ni 3d": {"electrons_per_atom": 8.9, "centre_eV": -2.17, "lower_mark_eV": -3.7, "upper_mark_eV": -1.1}, "In 5s": {"electrons_per_atom": 1.3, "centre_eV": -6.86, "lower_mark_eV": -9.0, "upper_mark_eV": -2.9}, "In 5p": {"electrons_per_atom": 2.8, "centre_eV": -3.54, "lower_mark_eV": -6.4, "upper_mark_eV": -0.9}, "Al 3p": {"electrons_per_atom": 2.7, "centre_eV": -3.6, "lower_mark_eV": -6.3, "upper_mark_eV": -1.0}}, "states_at_the_fermi_level_per_eV_per_atom": 0.27, "mean_states_per_eV_per_atom_in_ranges_from_the_fermi_level": {"−1.5 to 0 eV": 1.25, "−0.3 to 0 eV": 0.33, "0 to 0.3 eV": 0.21, "0 to 1.5 eV": 0.42}, "shares_at_the_fermi_level_percent": {"Mn 3d": 26, "Co 3d": 22, "Ni 3d": 15, "In 5p": 10, "Al 3p": 9, "In 5s": 1, "the rest": 16}, "states_at_the_fermi_level_per_eV_per_atom_of_its_element": {"Mn 3d": 0.28, "Co 3d": 0.24, "Ni 3d": 0.16, "In 5s": 0.03, "In 5p": 0.22, "Al 3p": 0.2}}, "structure": {"cell": {"a": 4.134, "c": 5.922}, "sites": [["Mn", "1a", 0, 0, 0], ["Mn", "1c", 0.5, 0.5, 0.5], ["Co", "2g", 0, 0.5, 0.2657], ["Ni", "2g", 0, 0.5, 0.7335], ["In", "1b", 0.5, 0.5, 0], ["Al", "1d", 0, 0, 0.5]], "relaxed_in": "r²SCAN", "starting_structure": "a calculated one from the Open Quantum Materials Database"}, "ground_state": {"method": "r²SCAN", "program": "our DFT code", "energy_above_hull_meV_per_atom": 42, "magnetic_order": "ferromagnetic"}, "notes_on_the_results": {"notes": ["Within 1.5 eV of the Fermi level the density of states, per eV and atom and averaged over about 0.1 eV, is highest (2.58) at the lower end of that range. Within 1.5 eV of the Fermi level it is lowest (0.16) at +0.45 eV."]}, "run_times": {"this_property": ["Our DFT code, r²SCAN single point with density of states (8 atoms, 486 k-points, 2,816-point k-mesh for the density of states, spin-polarised): 56 s on 16 vCPUs (AMD EPYC)."]}}